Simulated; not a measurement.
{"material": "amorphous Si₆₆Mg₂₆La₈ oxide", "nominal_atomic_percent": {"La": 2.96, "Mg": 9.63, "O": 62.96, "Si": 24.44}, "how_its_cells_were_made": "The learned potential PET-MAD-S 1.6 cooled 6 melts of about 100 atoms (starting temperature 3600 to 3900 K) at 80 to 87 K/ps, with its pressure corrected to DFT's, to 45% of their starting temperature, and then to 300 K in a few ps. VASP, in r²SCAN+rVV10 without spin, then relaxed each glass's atoms and volume at 0 K. Springs kept the hot anions from pairing. So fast a quench leaves more disorder than a real glass has, and the composition may really crystallise or unmix.", "cell": "Number 3 of 6. One cell's values scatter about the glass's.", "atoms_in_the_cell": {"La": 2, "Mg": 10, "O": 63, "Si": 25}, "structure": {"method": "A learned potential's quench, last relaxed in r²SCAN+rVV10 by our DFT code.", "cubic_cell_side_angstrom": 10.826, "positions_angstrom": {"La": [[9.93, 5.4, 5.65], [5.2, 9.07, 4.57]], "Mg": [[7.79, 9.22, 7.12], [7.91, 2.25, 0.56], [8.36, 10.23, 10.76], [1.76, 3.32, 4.64], [9.04, 3.3, 9.02], [10.48, 1.87, 6.43], [3.64, 6.35, 5.99], [3.56, 1.01, 3.13], [10.02, 10.81, 8.75], [1.22, 9.94, 2.8]], "O": [[5.42, 4.46, 3.15], [9.58, 1.02, 10.58], [5.96, 4.74, 6.92], [0.5, 5.03, 1.25], [3.83, 0.27, 6.12], [0.59, 1.3, 8.26], [4.21, 8.32, 10.23], [3.86, 3.97, 1.03], [9.77, 6.39, 3.02], [2.66, 5.89, 10.33], [0.55, 2.39, 1.18], [3.1, 7.64, 4.61], [0.49, 3.72, 6.5], [2.52, 3.14, 8.09], [7.66, 9.05, 5.1], [7.77, 10.53, 8.83], [0.69, 4.83, 3.9], [5.77, 9.48, 6.81], [9.53, 2.55, 4.78], [7.51, 3.12, 3.1], [4.52, 0.26, 0.37], [7.28, 2.38, 9.56], [8.78, 7.51, 8.82], [0.57, 3.51, 9.72], [9.73, 9.79, 7.04], [10.56, 10.52, 1.85], [3.14, 5.54, 2.96], [2.52, 1.69, 10.18], [2.34, 0.46, 1.77], [8.75, 1.77, 7.62], [10.28, 9.55, 4.44], [9.0, 4.94, 7.98], [8.38, 8.62, 2.7], [0.26, 6.8, 9.92], [9.2, 1.88, 2.09], [1.46, 1.45, 5.39], [9.21, 3.8, 0.15], [5.9, 1.12, 7.65], [8.22, 0.39, 3.85], [1.4, 9.74, 6.29], [9.97, 9.3, 10.12], [5.46, 6.72, 5.13], [3.87, 10.21, 8.49], [1.3, 7.22, 2.62], [2.82, 4.59, 5.87], [1.51, 5.65, 7.91], [7.64, 6.76, 6.72], [4.31, 6.51, 7.8], [5.95, 8.91, 1.19], [6.69, 5.99, 9.06], [7.49, 5.06, 4.79], [5.02, 6.26, 0.65], [7.08, 0.43, 0.96], [3.76, 8.03, 2.13], [10.72, 7.47, 6.03], [2.67, 10.32, 4.09], [2.2, 9.95, 10.41], [8.96, 7.21, 0.59], [3.27, 2.91, 3.39], [5.24, 0.01, 2.89], [7.4, 5.95, 2.36], [2.17, 8.03, 8.66], [4.72, 4.47, 9.45]], "Si": [[1.7, 6.58, 9.21], [2.88, 0.43, 0.28], [5.71, 10.57, 1.36], [0.43, 5.8, 2.66], [6.99, 4.65, 3.27], [4.75, 7.85, 0.82], [1.89, 4.28, 7.14], [8.58, 7.09, 2.15], [10.35, 1.12, 1.2], [2.27, 0.07, 5.55], [4.04, 5.14, 10.75], [1.53, 2.31, 9.07], [4.89, 10.72, 7.34], [8.67, 9.64, 4.0], [10.75, 9.07, 6.01], [8.65, 1.97, 3.6], [5.34, 5.43, 8.31], [7.38, 1.26, 8.4], [10.79, 3.73, 0.42], [3.92, 4.16, 2.64], [9.79, 7.73, 10.1], [2.85, 7.1, 3.14], [6.54, 5.85, 5.88], [8.06, 6.2, 8.24], [3.12, 9.11, 9.37]]}}, "density": {"method": "The volume that VASP's r²SCAN+rVV10 gave after the learned potential's quench.", "known_error": "It was 4% from the measured density (root mean square) in 45 oxide glasses and dense films.", "g_per_cm3": 2.92}, "thermal_conductivity": {"method": "Calculated by the harmonic theory of Allen and Feldman, in r²SCAN+rVV10 without spin, by our plane-wave PAW DFT code. That relaxed the cell's atoms again at its volume, to 0.003 eV/Å, and found its force constants by perturbation theory, at 500 eV and Γ. They were interpolated to 4×4×4 wavevectors, with the long-ranged forces of the Born charges. A mode's diffusivity sums its couplings to the others by the heat flux, and we gave that sum's delta function a Gaussian's standard deviation of 1.4 meV, which is four spacings of the lower half of the modes. The modes have Bose–Einstein statistics, and the structure is frozen at every temperature. Anharmonicity, the long free paths of sound waves, any electrons' heat and a film's interfaces are left out.", "known_error": "It usually reads low, and it failed its check on films. For about 55 bulk oxide glasses at room temperature, it gave a median 0.8 of the measured value, and 0.65 to 1.1 for eight in ten. About a quarter of those were measured as diffusivities, which we multiplied by our own heat capacities. For 19 oxide and nitride films the median was 0.8 too, but that range was 0.5 to 1.6, and it predicted the changes between one laboratory's films no better than assuming none. In–Zn and In–Ga–Zn oxides read 0.45 to 0.75, and no oxide of Hf or Zr could be checked. Other temperatures are nearly unchecked, and the cold values can be much lower still, as Si₃N₄'s was at 100 K.", "at_300_k_w_per_m_k": 0.952, "along_x_y_and_z_at_300_k_w_per_m_k": [0.954, 0.878, 1.02], "by_temperature_w_per_m_k": {"100 K": 0.452, "150 K": 0.645, "200 K": 0.782, "250 K": 0.88, "300 K": 0.952, "400 K": 1.05, "500 K": 1.11, "600 K": 1.15}}, "dielectric_response": {"method": "Perturbation theory in r²SCAN+rVV10 by our DFT code, on a shifted 2×2×2 mesh, with the ions' part from the harmonic modes at Γ. One soft mode can dominate that part in a cell.", "known_error": "These weren't themselves checked against measurements. In 356 oxide cells both constants were a median 2% above those of a method in VASP, whose static constant erred by about 25% against measured oxides. That one was 1.6 to 1.8 times too high for five of nine films with much La or Zr, and only 0.4 to 0.6 of the four highest measured constants, those of Nb₂O₅, SrTa₂O₆, LaLuO₃ and a bismuth borate.", "electronic_dielectric_constant": 2.55, "static_dielectric_constant": 6.51, "mean_born_charges_e": {"La": 3.84, "Mg": 2.04, "O": -1.71, "Si": 3.18}}, "run_times": ["r²SCAN+rVV10 relaxation, perturbation theory with a field and Allen–Feldman sums in our DFT code (100 atoms): 462 s on 16 vCPUs (Intel Xeon)."]}